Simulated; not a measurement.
{"formula": "NaSrRhH6", "space_group": "F-43m", "property": "orbital make-up of the electronic states", "method": {"name": "r²SCAN, with Löwdin's projections of the states", "program": "our DFT code", "known_error": "In our tests on 61 crystals, our DFT code and VASP agreed within 0.05 eV on a centre and 1 point on a share nine times in ten, but another choice of orbitals often changes a share by 10 to 60% of itself, and typically moves a centre by 0.1 eV, or by 0.3 for an early metal's d and 0.7 for a metal's p."}, "notes": ["Our DFT code projects the states on free atoms' orbitals, made orthogonal by Löwdin's method, and our own script averages over energy, so counts and shares are approximate.", "A shell's centre is the mean energy of the middle 80% of its filled states, over all its element's atoms, and its marks are the means around their 10% and 90% points. Its count includes its share of the bonds, so a formally empty shell has one too.", "Energies are from the valence-band top, and states are counted down to −12 eV. A shell may have gaps between its marks, so its centre is a mean and needn't be a level. Weight in a distant band can pull a mark far out, and the centre too.", "The shares of the highest filled and the lowest empty state are means over any states that are degenerate with them. Those within 0.3 eV can differ, since a flatter band nearby can outweigh that state.", "The rest of the states lies in shells that aren't named, such as most elements' outer s, or in no orbital, as between the atoms. Most metals' empty p shells aren't projected on, so their neighbours' counts and shares take in part of that weight.", "The empty d shell of Sr is projected on for the shares, and not for the counts.", "The d shell of Sr is wide enough to take in part of the neighbours' states, so its weight in the filled states can be too high.", "The remaining notes are on the crystal's structure and ground state.", "The gap in r²SCAN is typically 20 to 30% too narrow, by our tests."], "structure": {"cell": {"a": 7.435}, "sites": [["Na", "4a", 0, 0, 0], ["Sr", "4b", 0.5, 0.5, 0.5], ["Rh", "4c", 0.25, 0.25, 0.25], ["H", "24g", 0.0272, 0.25, 0.25]], "relaxed_in": "r²SCAN", "starting_structure": "a calculated one, made by putting other elements into a structure from the Materials Project or the Crystallography Open Database and relaxing it with the learned potential PET-OMat"}, "values": {"filled_shells": {"Rh 4d": {"electrons_per_atom": 8.4, "centre_eV": -0.87, "lower_mark_eV": -3.4, "upper_mark_eV": 0.0}, "H 1s": {"electrons_per_atom": 1.3, "centre_eV": -1.64, "lower_mark_eV": -3.9, "upper_mark_eV": -0.3}}, "shares_within_0.3_eV_of_the_valence_band_top_percent": {"Rh 4d": 82, "H 1s": 13, "Sr 4d": 4, "the rest": 1}, "shares_within_0.3_eV_of_the_conduction_band_bottom_percent": {"Sr 4d": 36, "Rh 4d": 34, "H 1s": 24, "the rest": 6}, "shares_of_the_highest_filled_state_percent": {"Rh 4d": 94, "H 1s": 3, "Sr 4d": 2, "the rest": 1}, "shares_of_the_lowest_empty_state_percent": {"Sr 4d": 35, "Rh 4d": 35, "H 1s": 24, "the rest": 6}}, "ground_state": {"method": "r²SCAN", "program": "our DFT code", "energy_above_hull_meV_per_atom": 0, "magnetic_order": "none"}, "run_times": {"this_property": ["Our DFT code, r²SCAN single point with density of states, 2 runs (9 atoms, 6×6×6 k-mesh, 13×13×13 k-mesh for the density of states): 24 to 25 s each on 4 vCPUs (Intel Xeon).", "Of these, the runs added for the analysis of the shells (methods run: r²SCAN) used 1.7 vCPU-minutes.", "Of these, the runs added for the analysis of the band edges (methods run: r²SCAN) used 96 vCPU-seconds.", "A calculation may also rest on runs that weren't added for it."]}}